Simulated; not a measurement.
{"material": "amorphous SiO₂/largely crystalline HfO₂ with an oxide layer of 75% Ca and 25% Li", "family": "dipole layers between amorphous silica and largely crystalline hafnia", "design": {"dopant": "Ca", "codopant": "Li", "share": 25}, "added_cations_1e14_per_cm2": {"Ca": 5.44, "Li": 1.81}, "method": "Learned potentials made this structure. NEP89 quenched the two films, and PET-MAD relaxed them, and then, with every mass set to 25 u, melted the middle of the stack at 5000 K, held it at 3200 K for 4.5 ps, cooled it to 1400 K in 9 ps and then to 100 K, and relaxed it. r²SCAN at 500 eV (PAW, Γ point, dipole correction) then relaxed it for up to 12 steps, towards 0.12 eV/Å. Atoms tagged 0 stayed where the potentials put them, and those tagged 2 moved as one body. The undoped stacks' and crystalline oxides' values were calculated beforehand in the DFT code, with the same PAW files. A threshold shift is the vacuum step of a blank, which is the same stack with a layer of HfO₂, less this stack's.", "check_against_measurements": "This method missed its check: for six elements, differences between mean shifts were 0.32 V off, where 0.25 was allowed and predicting no change gives 0.44. That supports a large change's direction, and not its size. The other quantities are unchecked. No measured shift was compared for Ca. No measured shift was compared for Li.", "limits": "There is no silicon channel, gate metal or fixed charge, and the layer was put at the interface by hand. The potentials have no explicit long-range electrostatics. PET-MAD's energies favour large dipoles more than r²SCAN's do, so it probably exaggerates differences between layers. The slab's free faces can set its gap. The melt's height is fixed by an assumed volume for each oxide, which the added thickness mostly repeats.", "note": "This is one small glass. Its step scatters from glass to glass by 0.6 to 1.2 V, depending on the layer, so only the mean of many is a prediction. A state's shares are as the DFT code divides it among the atoms, and another division would give other shares.", "zero_of_the_shifts": "The blank only adds HfO₂ to HfO₂, which should shift nothing, yet its vacuum step lies 0.26 ± 0.05 V from that of the stack with no layer, for an unknown cause. So the zero of these shifts is unsure by about that much, and those from the blank were mostly more negative than the measured ones.", "threshold_shift_of_all_cells_V": {"mean": -0.834, "standard_error": 0.082, "cells": 124, "mean_from_the_stack_with_no_layer": -0.563}, "r2SCAN": {"vacuum_step_hafnia_less_silica_eV": -2.208, "slab_gap_eV": 2.822, "highest_filled_state_shares": {"Si": 0.02, "O": 0.96, "Hf": 0.0, "Li": 0.0, "Ca": 0.02}, "lowest_empty_state_shares": {"Si": 0.0, "O": 0.4, "Hf": 0.6, "Li": 0.0, "Ca": 0.0}, "threshold_shift_V": 0.607, "largest_force_left_eV_per_angstrom": 0.089, "dopants": {"Ca": {"effective_coordination_number": 5.06, "oxygen_bond_angstrom": 2.37, "share_of_its_oxygens_on_Si": 0.78, "share_of_its_oxygens_on_Hf": 0.43}, "Li": {"effective_coordination_number": 2.63, "oxygen_bond_angstrom": 1.93, "share_of_its_oxygens_on_Si": 0.4, "share_of_its_oxygens_on_Hf": 0.8}}, "Si_O_Si_bridges": 40, "oxygens_on_one_Si": 16, "O_O_bonds": 0}, "structure_from_the_learned_potentials": {"cell_angstrom": [10.5, 10.5, 28.0], "elements": "Si Si Si Si O Si O O O O O O O O Si O Si O O O O Si Si O Si O Si Si O Si O Si O O Si O O Si Si O Si O O O Si O Si O O O O O O O O Si O O O Si O O O O O O Si O O O Si O O O O Hf Hf Hf O O Hf O Hf O Hf O O Hf O O Hf Hf O O Hf Hf O O Hf Hf O O O O Hf O O Hf O Hf O O Hf O O O O O O O Hf O O O O Hf Hf O O O O O Hf Hf O O O O O O O O Hf Hf O Li Ca O O O O Ca O Ca Li O Ca Ca Ca", "tags": "101101010100101010011001100100000010100100011100110111110010110101011110122222222111122111122121111111221112212121212212111211212211122212122222111111111111111", "positions_angstrom": [[5.424, 0.958, 10.659], [0.029, 0.477, 6.057], [2.568, 2.862, 11.403], [1.274, 1.121, 9.656], [0.359, 4.674, 5.417], [10.291, 3.642, 10.689], [9.82, 3.483, 7.439], [9.099, 1.025, 12.144], [0.684, 6.24, 7.627], [8.113, 9.118, 12.249], [0.181, 1.954, 5.405], [3.672, 9.9, 7.709], [0.091, 7.351, 9.954], [10.15, 7.222, 5.428], [4.631, 3.764, 9.369], [7.643, 7.976, 5.506], [10.377, 6.034, 8.984], [6.54, 6.491, 7.304], [8.519, 3.264, 5.137], [4.77, 10.293, 9.841], [0.588, 7.996, 15.863], [5.299, 6.483, 8.316], [2.772, 0.63, 7.107], [3.367, 2.858, 12.843], [8.31, 10.398, 11.295], [7.267, 3.893, 7.359], [9.726, 9.904, 8.577], [4.667, 1.972, 13.24], [4.418, 3.445, 7.808], [9.18, 8.419, 5.933], [9.658, 9.838, 5.257], [4.358, 3.107, 6.238], [4.987, 6.878, 5.226], [2.139, 1.494, 8.335], [2.718, 5.067, 15.481], [1.559, 10.446, 6.265], [4.751, 0.816, 12.126], [0.732, 6.16, 5.997], [6.57, 6.749, 5.716], [5.056, 7.92, 9.007], [3.713, 6.039, 5.888], [9.44, 8.628, 7.552], [3.912, 6.239, 7.492], [5.434, 2.502, 10.075], [3.942, 9.108, 9.132], [6.085, 2.758, 13.383], [8.556, 4.02, 8.314], [9.779, 0.637, 7.501], [6.979, 0.782, 10.913], [1.373, 4.149, 15.316], [2.232, 6.563, 5.495], [0.113, 2.16, 9.979], [5.394, 5.225, 9.396], [9.698, 6.597, 14.118], [8.557, 3.35, 9.763], [9.658, 7.246, 15.578], [7.074, 5.351, 5.066], [8.817, 5.601, 8.637], [1.146, 3.459, 11.8], [9.993, 3.36, 5.828], [0.493, 4.756, 9.728], [1.844, 6.729, 11.86], [3.708, 4.437, 5.54], [0.662, 10.133, 9.357], [3.584, 1.677, 6.149], [3.968, 4.012, 15.595], [7.146, 3.866, 5.734], [3.304, 3.803, 10.295], [2.668, 8.556, 9.985], [8.666, 9.885, 9.767], [1.408, 7.96, 10.949], [5.812, 2.971, 5.504], [9.899, 3.424, 17.988], [0.769, 6.684, 22.881], [7.772, 6.683, 22.874], [4.272, 0.065, 21.404], [6.021, 2.729, 22.504], [7.771, 0.066, 21.406], [6.021, 4.2, 21.112], [9.523, 6.728, 20.919], [9.52, 2.729, 22.511], [7.454, 7.938, 18.295], [4.041, 9.435, 17.305], [7.802, 0.259, 19.217], [0.768, 9.796, 16.947], [6.022, 6.727, 20.919], [9.522, 4.2, 21.12], [4.292, 4.026, 17.64], [2.6, 0.443, 17.146], [4.215, 5.458, 19.29], [7.938, 9.655, 17.188], [7.772, 5.314, 21.401], [7.767, 3.877, 22.932], [0.744, 6.041, 19.147], [0.772, 5.316, 21.407], [6.5, 2.118, 15.331], [4.403, 2.708, 19.211], [9.298, 6.155, 16.855], [8.141, 4.287, 17.434], [2.66, 1.553, 18.858], [0.765, 0.686, 19.173], [5.96, 10.251, 17.398], [2.518, 1.48, 20.922], [2.52, 9.453, 21.12], [9.408, 1.661, 18.781], [9.812, 8.793, 18.129], [0.901, 0.08, 15.126], [0.769, 0.067, 21.407], [6.023, 1.477, 20.921], [6.072, 6.602, 18.799], [2.517, 6.731, 20.923], [4.533, 1.272, 14.682], [4.271, 5.315, 21.403], [5.492, 2.393, 17.028], [4.273, 6.682, 22.877], [8.553, 8.47, 15.649], [9.52, 9.451, 21.115], [4.272, 3.874, 22.93], [4.213, 0.175, 19.266], [6.022, 9.449, 21.115], [5.964, 1.384, 18.774], [6.124, 5.128, 17.449], [7.562, 2.724, 18.63], [0.771, 1.434, 22.882], [7.396, 0.39, 15.303], [9.442, 7.002, 18.786], [2.521, 2.728, 22.507], [9.482, 0.553, 17.105], [7.77, 9.125, 22.932], [0.768, 9.126, 22.932], [4.534, 7.794, 18.38], [2.795, 5.647, 17.079], [2.616, 6.795, 18.724], [2.52, 7.979, 22.508], [4.272, 9.124, 22.931], [0.771, 3.877, 22.934], [7.942, 5.561, 19.263], [7.771, 1.434, 22.881], [3.981, 8.988, 15.453], [4.27, 1.432, 22.876], [2.521, 4.201, 21.118], [9.52, 1.48, 20.925], [6.022, 7.977, 22.504], [9.52, 7.978, 22.505], [0.661, 8.93, 12.021], [0.91, 4.2, 17.215], [7.748, 2.904, 11.803], [2.39, 3.083, 17.679], [9.429, 4.408, 11.877], [2.705, 6.202, 14.401], [2.168, 8.574, 17.989], [9.409, 10.25, 13.988], [7.879, 3.461, 15.697], [9.26, 7.268, 12.001], [5.379, 9.963, 14.693], [2.383, 1.33, 10.855], [2.332, 1.996, 15.392], [2.172, 8.296, 14.028], [0.863, 5.18, 13.253]]}, "structure_after_r2SCAN": {"cell_angstrom": [10.5, 10.5, 28.0], "elements": "Si Si Si Si O Si O O O O O O O O Si O Si O O O O Si Si O Si O Si Si O Si O Si O O Si O O Si Si O Si O O O Si O Si O O O O O O O O Si O O O Si O O O O O O Si O O O Si O O O O Hf Hf Hf O O Hf O Hf O Hf O O Hf O O Hf Hf O O Hf Hf O O Hf Hf O O O O Hf O O Hf O Hf O O Hf O O O O O O O Hf O O O O Hf Hf O O O O O Hf Hf O O O O O O O O Hf Hf O Li Ca O O O O Ca O Ca Li O Ca Ca Ca", "tags": "101101010100101010011001100100000010100100011100110111110010110101011110122222222111122111122121111111221112212121212212111211212211122212122222111111111111111", "positions_angstrom": [[5.466, 0.962, 10.627], [0.029, 0.477, 6.057], [2.601, 2.829, 11.409], [1.279, 1.114, 9.655], [0.359, 4.674, 5.417], [10.334, 3.64, 10.686], [9.82, 3.483, 7.439], [9.143, 1.022, 12.118], [0.684, 6.24, 7.627], [8.166, 9.114, 12.27], [0.181, 1.954, 5.405], [3.672, 9.9, 7.709], [0.113, 7.34, 9.96], [10.15, 7.222, 5.428], [4.666, 3.757, 9.359], [7.643, 7.976, 5.506], [10.38, 6.028, 8.981], [6.54, 6.491, 7.304], [8.519, 3.264, 5.137], [4.774, 10.29, 9.851], [0.801, 7.948, 15.841], [5.299, 6.483, 8.316], [2.772, 0.63, 7.107], [3.398, 2.846, 12.86], [8.341, 10.382, 11.299], [7.267, 3.893, 7.359], [9.726, 9.904, 8.577], [4.744, 2.01, 13.229], [4.418, 3.445, 7.808], [9.18, 8.419, 5.933], [9.658, 9.838, 5.257], [4.358, 3.107, 6.238], [4.987, 6.878, 5.226], [2.139, 1.494, 8.335], [2.919, 5.063, 15.428], [1.559, 10.446, 6.265], [4.8, 0.872, 12.1], [0.732, 6.16, 5.997], [6.57, 6.749, 5.716], [5.067, 7.922, 9.011], [3.713, 6.039, 5.888], [9.44, 8.628, 7.552], [3.912, 6.239, 7.492], [5.506, 2.5, 10.034], [3.951, 9.108, 9.128], [6.154, 2.81, 13.338], [8.556, 4.02, 8.314], [9.779, 0.637, 7.501], [7.01, 0.751, 10.912], [1.571, 4.148, 15.294], [2.232, 6.563, 5.495], [0.129, 2.161, 9.978], [5.408, 5.225, 9.394], [9.858, 6.593, 14.092], [8.571, 3.345, 9.754], [9.855, 7.241, 15.546], [7.074, 5.351, 5.066], [8.817, 5.601, 8.637], [1.189, 3.454, 11.791], [9.993, 3.36, 5.828], [0.512, 4.75, 9.71], [1.902, 6.711, 11.836], [3.708, 4.437, 5.54], [0.662, 10.131, 9.356], [3.584, 1.677, 6.149], [4.178, 4.02, 15.539], [7.146, 3.866, 5.734], [3.353, 3.757, 10.308], [2.675, 8.56, 9.982], [8.679, 9.86, 9.774], [1.433, 7.94, 10.941], [5.812, 2.971, 5.504], [10.114, 3.424, 17.918], [1.004, 6.738, 22.833], [8.008, 6.738, 22.826], [4.508, 0.119, 21.356], [6.257, 2.784, 22.456], [8.007, 0.121, 21.357], [6.257, 4.254, 21.063], [9.759, 6.783, 20.87], [9.756, 2.783, 22.463], [7.681, 7.939, 18.243], [4.262, 9.442, 17.235], [8.034, 0.283, 19.176], [0.981, 9.768, 16.897], [6.258, 6.782, 20.87], [9.758, 4.254, 21.072], [4.519, 4.032, 17.589], [2.8, 0.442, 17.099], [4.444, 5.475, 19.242], [8.151, 9.662, 17.157], [8.008, 5.369, 21.353], [8.003, 3.931, 22.883], [0.977, 6.034, 19.101], [1.007, 5.371, 21.359], [6.661, 2.125, 15.257], [4.634, 2.73, 19.161], [9.497, 6.15, 16.813], [8.348, 4.282, 17.366], [2.883, 1.558, 18.805], [0.993, 0.71, 19.153], [6.177, 10.247, 17.383], [2.754, 1.534, 20.874], [2.756, 9.507, 21.072], [9.638, 1.67, 18.724], [10.037, 8.789, 18.109], [1.099, 0.022, 15.073], [1.005, 0.121, 21.359], [6.259, 1.531, 20.873], [6.296, 6.612, 18.741], [2.753, 6.785, 20.875], [4.671, 1.276, 14.658], [4.507, 5.37, 21.354], [5.704, 2.386, 16.978], [4.509, 6.736, 22.829], [8.781, 8.491, 15.628], [9.756, 9.506, 21.067], [4.508, 3.929, 22.882], [4.437, 0.196, 19.224], [6.258, 9.503, 21.066], [6.189, 1.398, 18.723], [6.345, 5.135, 17.4], [7.788, 2.733, 18.574], [1.006, 1.489, 22.834], [7.574, 0.417, 15.257], [9.669, 6.995, 18.739], [2.757, 2.783, 22.459], [9.716, 0.548, 17.062], [8.006, 9.18, 22.884], [1.004, 9.181, 22.884], [4.762, 7.783, 18.277], [3.012, 5.651, 17.023], [2.85, 6.803, 18.661], [2.756, 8.034, 22.46], [4.508, 9.178, 22.883], [1.007, 3.931, 22.886], [8.164, 5.572, 19.222], [8.007, 1.488, 22.833], [4.176, 8.987, 15.397], [4.506, 1.487, 22.828], [2.757, 4.256, 21.07], [9.756, 1.534, 20.876], [6.257, 8.032, 22.456], [9.756, 8.032, 22.456], [0.69, 8.901, 12.027], [1.139, 4.22, 17.208], [7.791, 2.898, 11.758], [2.614, 3.088, 17.634], [9.468, 4.397, 11.869], [2.879, 6.188, 14.339], [2.396, 8.577, 17.947], [9.592, 10.237, 13.909], [8.043, 3.464, 15.637], [9.295, 7.247, 12.004], [5.531, 9.942, 14.56], [2.382, 1.3, 10.87], [2.468, 1.987, 15.363], [2.308, 8.268, 13.961], [0.981, 5.165, 13.248]]}, "run_times": ["melt and quench of 2 cells with the learned potential PET-MAD, 64 runs (159 atoms): 1,928 to 5,851 s each on 4 vCPUs (AMD EPYC, Intel Xeon).", "r²SCAN relaxation, 124 runs (159 atoms): 124 to 1,254 s each on 16 vCPUs (AMD EPYC, Intel Xeon).", "HSE06 single point, 4 runs (159 atoms): 362 to 1,818 s each on 16 vCPUs (AMD EPYC, Intel Xeon)."]}